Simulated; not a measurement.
{"formula": "ZnIn2Se4", "space_group": "I-4", "property": "spin–orbit splittings at the band edges", "method": {"name": "r²SCAN with spin–orbit coupling", "program": "dft", "known_error": "In our tests on 11 semiconductors with no atom heavier than tellurium, r²SCAN's split-off energies were typically 5% under the measured ones (in Carrier and Wei, arXiv:cond-mat/0403409), while its gaps are usually too narrow, and its spin splittings have had only one test against measurement (Sakano et al., arXiv:1205.3005)."}, "notes": ["The bands, and so the gap, were made self-consistent with spin–orbit coupling, with no atom moved.", "The remaining notes are on the crystal's structure and ground state.", "The gap in r²SCAN+rVV10 is typically 20 to 30% too narrow, by our tests."], "structure": {"cell": {"a": 5.705, "c": 11.526}, "sites": [["Zn", "2a", 0, 0, 0], ["In", "2b", 0, 0, 0.5], ["In", "2c", 0, 0.5, 0.25], ["Se", "8g", 0.2154, 0.2634, 0.8685]], "relaxed_in": "r²SCAN+rVV10", "starting_structure": "a measured one from the Crystallography Open Database"}, "values": {"r²SCAN_gap_without_the_coupling_eV": 1.51, "r²SCAN_gap_with_the_coupling_eV": 1.39, "valence_top_at": "Γ", "conduction_bottom_at": "Γ", "valence_split_off_energy_eV": 0.36, "valence_spin_splitting_meV": 0, "valence_spin_splitting_coefficient_α_eV_Å": 0.06, "conduction_spin_splitting_meV": 0, "conduction_spin_splitting_coefficient_α_eV_Å": 0.08}, "measured": ["The measured band gap is 1.82 eV, at an unstated temperature, taken here to be of the form with space group I-4 (quoted by Kim et al., Scientific Data, 2020).", "A measured gap includes the effects of vibrations and of spin–orbit coupling, which usually narrow it, and an optical one is lower again by the exciton's binding. Where the gap is indirect, a value that isn't said to be direct or indirect may be the lowest direct gap.", "Measured: band gap 1.82 eV (defect chalcopyrite, photoelectric).", "Measured: band gap 1.82 eV (defect chalcopyrite, 298 K)."], "ground_state": {"method": "r²SCAN+rVV10", "program": "dft", "energy_above_hull_meV_per_atom": 0, "magnetic_order": "none"}, "notes_on_the_results": {"notes": ["Without the coupling, the valence edge at Γ has three levels within 79 meV. With it, the second pair of levels there lies 52 meV lower than the first, and the third 397 meV lower. That fits one threefold level which the crystal field has split, with a split-off energy of 365 meV, though the levels' orbitals weren't examined.", "Without the coupling, the conduction edge isn't a threefold level that lies clear of the other bands, so it gets no split-off energy.", "Spins at the valence edge: the band's two branches lie within 1 meV of each other. Near Γ they part by 2αk, with a linear coefficient α of 0.06 eV Å across [0 0 1] and next to nothing along it. The two branches carry next to no spin.", "Spins at the conduction edge: the band's two branches lie within 1 meV of each other. Near Γ they part by 2αk, with a linear coefficient α of 0.08 eV Å across [0 0 1] and next to nothing along it. The spins turn the opposite way to k as k goes round the point, in Dresselhaus's pattern. Their component along any one axis makes up at most 50% of their squared length, with each direction of k weighted by its splitting squared."]}, "run_times": {"this_property": ["r²SCAN single point, 2 runs (7 atoms): 9 s (200 k-points) and 10 s (4×4×4 k-mesh) on 4 vCPUs (AMD EPYC).", "r²SCAN single point with band energies, 2 runs (7 atoms, 4×4×4 k-mesh): 5 s (bands at 3 k-points) and 14 s (bands at 62 k-points) on 4 vCPUs (AMD EPYC).", "r²SCAN+SOC single point with band energies (7 atoms, 4×4×4 k-mesh, with a search for the band edges): 46 s on 16 vCPUs (AMD EPYC).", "Together these used 15 vCPU-minutes."]}}